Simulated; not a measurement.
{"formula": "NiFeSe4", "space_group": "P2_1/c", "property": "lattice thermal conductivity", "of": {"temperature_K": 600}, "method": {"name": "the phonons' Boltzmann equation with three-phonon, four-phonon and isotope scattering but none by spins, and wave-like tunnelling between branches, on forces from r²SCAN", "program": "The DFT code, phono3py 4.13 and FourPhonon 1.3, with our own scripts for the force constants", "known_error": "In our test of r²SCAN near 300 K on 44 crystals that are bonded in three dimensions, it lay typically 13% above single crystals' measured values and 50% above polycrystals', and one in ten was off by a factor of 2. None of those was a metal or a magnet, or held hydrogen."}, "notes": ["The crystal is taken as perfectly ordered, and any mixing of its elements on one kind of site, as in a solid solution, would usually lower the conductivity, and greatly if their masses differ widely.", "The conductivity is a mean over directions, for the perfect lattice as it is at 0 K, whether or not that survives to this temperature.", "The force constants were fitted to the forces in 118 randomly displaced supercells, with Born charges found by perturbation theory with PBEsol+U, on the crystal as relaxed in that, with a U of 3.5 eV on Fe and 6.2 eV on Ni.", "The forces are those of the antiferromagnetic state that was calculated, at 0 K. Heat that the spins carry is left out, and so is their scattering of phonons. That scattering would lower the lattice's part, above all where the spins are disordered. In our test at 300 K, MnF₂, MnO and MnTe, and NiO and Fe₂O₃ with a U, came out at 0.7 to 1.4 times their measured conductivities, but Cr₂O₃ at 3.4 times.", "The strongest bonds set the cubic forces' share, which says little of a loosely held atom.", "The carriers' medians are weighted by the heat that each mode carries, and that of the free path needn't be the product of the other two. These medians follow whichever modes still carry the heat, so more scattering can raise them.", "Branches are counted from the lowest at each wavevector.", "The phonons' mesh has 729 wavevectors, and a listed mode's share of the heat is that of all its equivalent wavevectors together. The modes nearest Γ also stand for the longer waves that the mesh misses, so their shares, and those of the lowest frequencies, depend on the mesh.", "Tunnelling between branches is in the conductivity, and is left out of the shares of the heat and of the medians.", "An element's sites are numbered in the order in which the structure lists them.", "The heat capacity and the diffusivity too are the vibrations' alone.", "Wavevectors q are in the reciprocal axes of the conventional cell.", "The remaining notes are on the crystal's structure and ground state.", "r²SCAN's large moments can open a gap in a chalcogenide or pnictide of Fe, Co or Ni that is really a metal, as FeSe is, though a real gap may also be over twice as wide.", "r²SCAN can choose the wrong magnetic order, or give one to a crystal that really has none."], "values": {"conductivity_W_per_m_K": 5.3, "conductivity_by_axis_W_per_m_K": {"a": 5.1, "b": 5.4, "c": 5.5}, "isotopically_pure_conductivity_W_per_m_K": 5.5, "conductivity_in_100_nm_grains_W_per_m_K": 4.4, "conductivity_by_axis_within_one_100_nm_grain_W_per_m_K": {"a": 4.2, "b": 4.5, "c": 4.5}, "frequency_below_which_heat_is_carried_in_100_nm_grains_cm-1": {"50%": 98, "90%": 165}, "percent_of_heat_by_the_lowest_three_branches_in_100_nm_grains": 59, "lattice_thermal_diffusivity_mm2_per_s": 2.3, "isochoric_heat_capacity_MJ_per_m3_K": 2.37, "heat_carriers": {"median_free_path_nm": 14, "median_speed_km_per_s": 2.6, "median_lifetime_ps": 5.6, "percent_of_heat_capacity_that_carries_half_the_heat": 3.6}, "frequency_below_which_heat_is_carried_cm-1": {"50%": 91, "90%": 161}, "percent_of_heat_by_frequency_cm-1": {"0 to 20": 5, "20 to 40": 9, "40 to 60": 13, "60 to 80": 15, "80 to 100": 16, "100 to 120": 14, "120 to 140": 10, "140 to 160": 7, "160 to 180": 6, "over 180": 4}, "percent_of_heat_by_branch": {"1": 25, "2": 19, "3": 20, "4": 6, "5": 5, "6": 2, "7 to 36": 22}, "modes_that_carry_the_most_heat": [{"branch": 3, "at": "q = (0, 1/9, 1/9)", "equivalent_wavevectors": 4, "frequency_cm-1": 46, "speed_km_per_s": 5.1, "lifetime_ps": 12, "percent_of_heat": 1.1}, {"branch": 3, "at": "q = (1/9, 1/9, 0)", "equivalent_wavevectors": 4, "frequency_cm-1": 45, "speed_km_per_s": 5.0, "lifetime_ps": 12, "percent_of_heat": 1.0}, {"branch": 3, "at": "q = (1/9, 1/9, 1/9)", "equivalent_wavevectors": 4, "frequency_cm-1": 55, "speed_km_per_s": 4.9, "lifetime_ps": 13, "percent_of_heat": 0.9}, {"branch": 1, "at": "q = (0, 1/9, 0)", "equivalent_wavevectors": 2, "frequency_cm-1": 19, "speed_km_per_s": 3.1, "lifetime_ps": 47, "percent_of_heat": 0.9}, {"branch": 1, "at": "q = (0, 1/9, 1/9)", "equivalent_wavevectors": 4, "frequency_cm-1": 28, "speed_km_per_s": 3.1, "lifetime_ps": 27, "percent_of_heat": 0.9}, {"branch": 2, "at": "q = (0, 0, 1/9)", "equivalent_wavevectors": 2, "frequency_cm-1": 20, "speed_km_per_s": 3.1, "lifetime_ps": 44, "percent_of_heat": 0.8}, {"branch": 1, "at": "q = (1/9, 1/9, 0)", "equivalent_wavevectors": 4, "frequency_cm-1": 27, "speed_km_per_s": 3.0, "lifetime_ps": 25, "percent_of_heat": 0.8}, {"branch": 2, "at": "q = (1/9, 0, 0)", "equivalent_wavevectors": 2, "frequency_cm-1": 19, "speed_km_per_s": 3.0, "lifetime_ps": 43, "percent_of_heat": 0.8}], "heat_capacity_weighted_anharmonic_linewidth_percent_of_frequency": 1.1, "cubic_forces_at_classical_thermal_displacements_percent_of_harmonic": 19, "four_phonon_percent_of_heat_carrying_phonons_scattering": 13, "tunnelling_percent_of_conductivity": 5}, "structure": {"cell": {"a": 5.92, "b": 5.901, "c": 5.89, "beta": 90.31}, "sites": [["Ni", "2a", 0, 0, 0], ["Fe", "2d", 0.5, 0, 0.5], ["Se", "4e", 0.1261, 0.1128, 0.3874], ["Se", "4e", 0.391, 0.6248, 0.3744]], "relaxed_in": "r²SCAN", "starting_structure": "a calculated one from the Alexandria database"}, "ground_state": {"method": "r²SCAN", "program": "dft", "energy_above_hull_meV_per_atom": 20, "magnetic_order": "antiferromagnetic"}, "notes_on_the_results": {"notes": ["The conductivity would be 21% higher without four-phonon scattering, and 1% higher in the relaxation-time approximation.", "Our own correction for the longest sound waves, which phono3py's mesh samples poorly, gives 6% of the conductivity.", "The grains' walls are taken to scatter every phonon. The conductivity in grains includes 0.26 W/(m K) of tunnelling, which was calculated again with the walls' scattering added to the modes' widths. The values by axis within one grain include tunnelling.", "Tunnelling isn't calculated again for the mean values without four-phonon scattering and with one isotope of each element, but is held at 0.26 W/(m K).", "By the fitted force constants, the lowest optical mode at Γ is 118 cm⁻¹, with 74% of its kinetic energy on Se (49% on Se1 and 25% on Se2) and 20% on Ni; and the lowest mode of the waves that double the cell, at q = (1/2, 0, 0), is 80 cm⁻¹, moving the atoms mostly along c, with 77% of its kinetic energy on Se (71% on Se2) and 23% on Fe. A mode can be low because its atoms are heavy, so these shares needn't show which atom is held most loosely.", "A separate calculation of its harmonic spectrum, by frozen waves, found no imaginary mode at its own wavevectors."]}, "run_times": {"this_property": ["Drawing of randomly displaced supercells: 1 s on 4 vCPUs (Intel Xeon).", "r²SCAN single point, 122 runs (spin-polarised): from 34 s (36 atoms, 3×3×3 k-mesh) to 14 min (60 atoms, 72 k-points) on 16 vCPUs, summing to 5.9 h.", "PBEsol+U single point (12 atoms, 48 k-points, spin-polarised): 39 s on 4 vCPUs (Intel Xeon).", "PBEsol+U single point, 2 runs (12 atoms, spin-polarised): 13 s (200 k-points) and 34 s (256 k-points) on 16 vCPUs.", "PBEsol+U relaxation (12 atoms, 96 k-points, spin-polarised, 6 steps): 39 s on 16 vCPUs (Intel Xeon).", "PBEsol+U single point with band energies, 3 runs (12 atoms, 200 k-points, spin-polarised): from 23 s (bands at 30 k-points) to 38 s (bands at 345 k-points) on 16 vCPUs, summing to 98 s.", "PBEsol+U DFPT permittivity and Born charges with their ground state (12 atoms, 108 k-points, further k-points of its own for the field's response, spin-polarised): 4.1 min on 16 vCPUs (AMD EPYC).", "phono3py and FourPhonon, phonon Boltzmann transport with three-phonon scattering and randomly sampled four-phonon processes, after a fit of force constants to given forces (12 atoms, 729 three-phonon q-points): 9.9 min on 16 vCPUs (AMD EPYC).", "Together these used 100 vCPU-hours."]}}